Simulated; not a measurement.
{"formula": "AgMg2InS4", "space_group": "I-42m", "property": "elastic stiffness", "method": {"name": "r²SCAN, from the stresses under strains of about 1% with the atoms relaxed, at 0 K", "program": "dft", "known_error": "In our tests of r²SCAN on semiconductors and insulators without moments, the bulk modulus was typically 6% from the measured one (167 crystals), and the shear modulus 4%, mostly too high (57)."}, "notes": ["The constants are the independent ones, in Voigt's notation, with x along a and y in the plane of a and b.", "The first three moduli are a polycrystal's, as Hill's means of Reuss's and Voigt's bounds, and they give the sound speeds and the Debye temperature. The hydrostatic bulk modulus is a single crystal's, in the limit of zero pressure. The minimum conductivity is Cahill's estimate of what vibrations alone would carry in the same solid fully disordered, at high temperature, and isn't the crystal's.", "An elastically stable crystal can still have unstable vibrations.", "The remaining notes are on the crystal's structure and ground state.", "r²SCAN puts Cu's and Ag's filled d levels too high, so such a compound's gap is typically 0.6 to 1.1 eV too narrow, and can close."], "structure": {"cell": {"a": 5.796, "c": 11.246}, "sites": [["Ag", "2a", 0, 0, 0], ["Mg", "4d", 0, 0.5, 0.25], ["In", "2b", 0, 0, 0.5], ["S", "8i", 0.2429, 0.2429, 0.3698]], "relaxed_in": "r²SCAN", "starting_structure": "a calculated one from the Alexandria database"}, "values": {"bulk_modulus_GPa": 59.1, "shear_modulus_GPa": 17.8, "young_modulus_GPa": 48.5, "poisson_ratio": 0.36, "elastically_stable": true, "elastic_constants_GPa": {"C11": 73.6, "C12": 53.2, "C13": 52.3, "C33": 69.8, "C44": 26.1, "C66": 27.0}, "density_g_per_cm3": 3.51, "hydrostatic_bulk_modulus_GPa": 59.1, "bulk_modulus_bounds_GPa": [59.1, 59.1], "shear_modulus_bounds_GPa": [15.8, 19.8], "universal_anisotropy_index": 1.3, "bulk_over_shear_modulus": 3.32, "young_moduli_along_x_y_z_GPa": [28.7, 28.7, 26.7], "linear_compressibilities_along_x_y_z_per_TPa": [5.18, 5.18, 6.57], "longitudinal_sound_speed_km_per_s": 4.86, "transverse_sound_speed_km_per_s": 2.25, "mean_sound_speed_km_per_s": 2.54, "debye_temperature_K": 263, "minimum_lattice_thermal_conductivity_W_per_m_K": 0.63}, "ground_state": {"method": "r²SCAN", "program": "dft", "energy_above_hull_meV_per_atom": 15, "magnetic_order": "none"}, "run_times": {"this_property": ["r²SCAN relaxation in a fixed cell for the elastic constants, 2 runs (8 atoms, 5×5×5 k-mesh): 16 s (6 steps) and 17 s (5 steps) on 16 vCPUs (AMD EPYC).", "r²SCAN relaxation in a fixed cell for the elastic constants, 3 runs (8 atoms, 5×5×5 k-mesh): from 8 s (1 step) to 42 s (5 steps) on 4 vCPUs (AMD EPYC), summing to 85 s.", "Together these used 14 vCPU-minutes."]}}